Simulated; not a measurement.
{"formula": "BaFe2S4", "space_group": "I4/m", "property": "band gap and magnetic moments under pressure", "method": {"name": "r²SCAN, from cells of slightly less and more volume with the shape and atoms relaxed, at 0 K", "program": "dft", "known_error": "In our tests of r²SCAN on nine mostly stiff crystals without moments, the gap's dE/d ln V was on average 1.0 eV from the measured one and its dE/dP 7 meV per GPa, though a soft crystal's error per GPa can be many times that, and those tests say nothing of a magnet's slopes."}, "notes": ["The remaining notes are on the crystal's structure and ground state.", "A real form can lie above another if it is made at high pressure or temperature. DFT can also misrank two forms, as r²SCAN puts rutile above anatase, and hcp Co above bcc.", "r²SCAN can choose the wrong magnetic order, or give one to a crystal that really has none."], "caution": "Some of these results are doubtful; see the notes after them.", "values": {"gap_slope_with_pressure_meV_per_GPa": -16.9, "gap_slope_with_log_volume_eV": 0.52, "least_direct_gap_slope_with_log_volume_eV": 1.44, "log_moment_slope_with_log_volume": 0.38, "hydrostatic_bulk_modulus_GPa": 30.6}, "structure": {"cell": {"a": 7.752, "c": 5.351}, "sites": [["Ba", "2a", 0, 0, 0], ["Fe", "4d", 0, 0.5, 0.25], ["S", "8h", 0.1945, 0.3801, 0]], "relaxed_in": "r²SCAN", "starting_structure": "a calculated one from the Materials Project"}, "ground_state": {"method": "r²SCAN", "program": "dft", "energy_above_hull_meV_per_atom": 9, "band_gap_eV": 1.25, "magnetic_order": "antiferromagnetic"}, "notes_on_the_results": {"notes": ["With 2% less and more volume (steps of 0.02 in ln V), and the shape and atoms relaxed, in the same magnetic order, the pressure changes by +0.64 and −0.58 GPa, which is a bulk modulus of 30.6 GPa. Each 1% of volume changes a by 0.35% and c by 0.30%.", "The r²SCAN gap changes by −10 meV when squeezed and by +11 meV when stretched, so dE/d ln V is 0.52 eV and dE/dP is −16.9 meV per GPa.", "The least direct gap changes by −29 meV when squeezed and by +29 meV when stretched, so its dE/d ln V is 1.44 eV and its dE/dP is −47.1 meV per GPa.", "The integral of the spin density's size, which is 1.04 μB per atom, changes by −0.78% when squeezed and by +0.75% when stretched, so d ln m/d ln V is 0.38.", "A slope of under 1 eV in the volume is within the method's error, so even its sign is unsure.", "The remaining notes are on the crystal's structure and ground state.", "The crystal lies 9 meV per atom above another structure of this formula, one from the Materials Project in space group I422.", "Without a U, the gap in r²SCAN of a compound with moments on an open d shell can be several times too narrow."]}, "run_times": {"this_property": ["r²SCAN relaxation in a fixed cell, 5 runs (7 atoms, 256 k-points, spin-polarised): from 9 s (1 step) to 15 s (3 steps) on 16 vCPUs (AMD EPYC), summing to 64 s.", "r²SCAN single point with band energies, 3 runs (7 atoms, 256 k-points, spin-polarised): from 22 s (bands at 38 k-points) to 28 s (bands at 39 k-points) on 4 vCPUs (AMD EPYC), summing to 77 s.", "Together these used 22 vCPU-minutes."]}}